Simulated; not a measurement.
{"material": "amorphous As₃₅Te₅₃S₁₂", "nominal_atomic_percent": {"As": 35.0, "S": 12.0, "Te": 53.0}, "how_its_cells_were_made": "A learned potential (a NEP) cooled 6 melts of about 100 atoms (starting temperature 1200 K) at 0.7 K/ps, under 0.3 GPa, and another, PET-MAD, annealed them. VASP, in r²SCAN+rVV10 without spin, then relaxed each glass's atoms and volume at 0 K. The melts were cooled under a load, which was chosen to bring six trial glasses near their measured densities. So fast a quench leaves more disorder than a real glass has, and the composition may really crystallise or unmix.", "cell": "Number 4 of 6. One cell's values scatter about the glass's.", "atoms_in_the_cell": {"As": 36, "S": 12, "Te": 54}, "structure": {"method": "A learned potential's quench, last relaxed in r²SCAN+rVV10 by our DFT code.", "cubic_cell_side_angstrom": 14.895, "positions_angstrom": {"As": [[4.37, 11.38, 5.32], [4.22, 2.78, 7.55], [3.97, 12.97, 0.65], [7.29, 5.87, 6.42], [0.95, 0.25, 14.84], [11.68, 1.64, 5.3], [12.4, 0.27, 1.85], [0.14, 10.44, 13.19], [12.01, 14.85, 8.63], [10.93, 14.85, 14.67], [14.01, 6.87, 11.09], [5.46, 10.62, 10.81], [1.73, 13.55, 11.86], [13.1, 11.88, 0.44], [6.1, 11.6, 3.48], [8.98, 2.17, 12.48], [1.76, 9.52, 3.41], [9.73, 2.64, 6.43], [2.13, 8.11, 13.3], [1.03, 5.95, 13.91], [0.01, 1.04, 10.45], [0.93, 11.56, 6.09], [13.79, 7.18, 13.55], [3.44, 3.67, 14.82], [8.79, 10.75, 9.06], [13.36, 3.47, 5.69], [5.84, 7.31, 10.92], [1.87, 4.89, 9.01], [13.83, 1.65, 8.29], [4.57, 8.77, 9.35], [5.26, 0.25, 12.66], [2.13, 2.89, 1.95], [0.53, 0.64, 6.61], [2.49, 12.82, 4.62], [10.4, 11.09, 12.78], [6.61, 8.91, 7.83]], "S": [[6.02, 7.73, 5.99], [1.9, 11.68, 2.77], [14.12, 13.53, 1.58], [3.31, 9.42, 5.09], [2.29, 0.62, 1.74], [0.07, 2.0, 4.86], [10.05, 2.04, 14.57], [2.11, 2.73, 8.34], [13.71, 12.29, 13.13], [5.54, 13.26, 13.89], [14.69, 10.23, 0.55], [7.25, 9.29, 11.21]], "Te": [[6.63, 5.42, 1.55], [3.84, 4.98, 10.81], [10.64, 5.0, 7.05], [0.34, 12.37, 9.95], [4.17, 2.72, 3.69], [2.64, 11.38, 13.09], [8.59, 14.18, 0.75], [1.17, 5.49, 5.35], [3.87, 14.23, 10.48], [7.13, 3.85, 13.26], [9.14, 11.53, 1.21], [1.58, 7.81, 10.73], [1.15, 6.16, 1.63], [12.67, 4.78, 3.49], [5.36, 14.01, 2.79], [11.22, 13.01, 3.56], [10.79, 5.19, 11.65], [2.47, 11.92, 8.21], [10.56, 8.59, 12.07], [13.91, 1.96, 0.21], [3.16, 8.21, 1.58], [12.93, 7.92, 7.31], [11.68, 8.75, 1.01], [12.12, 9.71, 3.54], [13.96, 7.43, 4.68], [12.72, 9.06, 10.41], [12.36, 10.62, 6.92], [12.19, 5.09, 13.98], [14.01, 13.43, 5.9], [14.76, 3.48, 11.45], [9.64, 11.07, 6.54], [12.52, 3.92, 9.78], [9.8, 6.73, 1.11], [8.02, 10.48, 13.77], [7.71, 7.86, 2.64], [9.96, 1.6, 8.84], [6.66, 12.32, 9.13], [3.17, 6.17, 7.1], [9.35, 6.29, 4.85], [5.15, 10.62, 1.21], [5.79, 2.57, 0.52], [4.42, 0.21, 6.98], [8.52, 14.11, 6.66], [8.95, 14.46, 3.82], [4.92, 5.32, 3.81], [7.75, 14.81, 11.73], [4.71, 7.64, 13.34], [2.37, 1.95, 13.17], [12.52, 0.14, 11.2], [10.51, 12.25, 10.39], [6.81, 1.36, 6.05], [8.24, 7.0, 8.64], [10.73, 2.6, 3.06], [5.51, 2.95, 9.88]]}}, "density": {"method": "The volume that VASP's r²SCAN+rVV10 gave after the learned potential's quench.", "known_error": "It was about 4% under the measured density in 32 chalcogenide glasses and films.", "g_per_cm3": 5.01}, "thermal_conductivity": {"method": "Calculated by the harmonic theory of Allen and Feldman, in r²SCAN+rVV10 without spin, by our plane-wave PAW DFT code. That relaxed the cell's atoms again at its volume, to 0.003 eV/Å, and found its force constants by perturbation theory, at 300 eV and Γ. They were interpolated to 4×4×4 wavevectors. The long-ranged forces of the Born charges are left out in this cell, where the filled and empty levels at that k-point, which may be a defect's, lie within 0.5 eV, and the levels there are smeared by 0.05 eV. A mode's diffusivity sums its couplings to the others by the heat flux, and we gave that sum's delta function a Gaussian's standard deviation of 0.31 meV, which is four spacings of the lower half of the modes. The modes have Bose–Einstein statistics, and the structure is frozen at every temperature. Anharmonicity, the long free paths of sound waves, any electrons' heat and a film's interfaces are left out.", "known_error": "It usually reads low, and it failed its check on changes. For about 35 chalcogenide glasses and films at room temperature, it gave a median of about 0.75 of the measured value, and 0.6 to 1.15 for eight in ten. Most bulk selenides read about 0.7, as did Ge₂Sb₂Te₅, the best-measured film, while one laboratory's films and two Te-rich glasses mostly read high. It followed the changes among bulk Ge–Ga–Se glasses, but among like tellurides it did worse than assuming none. Other temperatures are unchecked, and many such glasses soften or crystallise below 600 K.", "at_300_k_w_per_m_k": 0.125, "along_x_y_and_z_at_300_k_w_per_m_k": [0.128, 0.122, 0.124], "by_temperature_w_per_m_k": {"100 K": 0.118, "150 K": 0.122, "200 K": 0.123, "250 K": 0.124, "300 K": 0.125, "400 K": 0.125, "500 K": 0.125, "600 K": 0.126}}, "run_times": ["r²SCAN+rVV10 relaxation, perturbation theory and Allen–Feldman sums in our DFT code (102 atoms): 2,752 s on 16 vCPUs (AMD EPYC)."]}